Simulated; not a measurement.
{"formula": "CsCuUS3", "space_group": "Cmcm", "property": "a calculation that gave no result", "of": {"calculation": "the electrons' response", "settings": {"functional": "hse06"}}, "method": {"name": "the electrons' response in HSE06, for the crystal as relaxed in r²SCAN+rVV10", "program": "dft"}, "notes": ["The remaining notes are on the crystal's structure and ground state.", "A partly filled 5f shell has several states in r²SCAN, and a calculation can end in one that is up to 0.1 eV per atom above the lowest, with another gap and another ranking of the magnetic orders.", "The ground state's moments on uranium are the spins alone, without the orbital moments that spin–orbit coupling brings. The real moments on uranium, and their order, may be quite different, or they may vanish.", "r²SCAN puts the filled 5f levels of uranium too high and the empty ones too low, so the real gap may be much wider than r²SCAN's.", "r²SCAN+rVV10 can choose the wrong magnetic order, or give one to a crystal that really has none."], "caution": "The crystal's structure or ground state is in some doubt; see the notes after the results.", "structure": {"cell": {"a": 3.979, "b": 15.177, "c": 10.36}, "sites": [["Cs", "4c", 0, 0.2606, 0.25], ["Cu", "4c", 0, 0.5364, 0.25], ["U", "4a", 0, 0, 0], ["S", "4c", 0, 0.9495, 0.25], ["S", "8f", 0, 0.3843, 0.5613]], "relaxed_in": "r²SCAN+rVV10", "starting_structure": "a measured one from the Crystallography Open Database"}, "ground_state": {"method": "r²SCAN+rVV10", "program": "dft", "energy_above_hull_meV_per_atom": 0, "magnetic_order": "ferromagnetic", "kind_of_order_is_decided_in_this_method": false}, "notes_on_the_results": {"notes": ["The hybrid's run starts from a semilocal one with whole bands filled, and that did not reach self-consistency, as can happen where it has no gap.", "The remaining notes are on the crystal's structure and ground state.", "The magnetic order is undecided, since the states that were compared may fill their orbitals differently."]}, "run_times": {"this_calculation": ["HSE06 single point (12 atoms, 48 k-points, spin-polarised): 24 min on 16 vCPUs (Intel Xeon).", "HSE06 DFPT permittivity and Born charges with their ground state, with its SCF unconverged, 2 runs (12 atoms, 48 k-points, spin-polarised): 94 s to 2.9 min each on 32 vCPUs (Intel Xeon).", "Together these used 8.9 vCPU-hours."]}}